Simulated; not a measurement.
{"formula": "Sr2ZrWO6", "space_group": "P-1", "property": "band gap", "method": {"name": "HSE06, without phonons or spin–orbit coupling", "program": "dft", "known_error": "In our one test on a magnet of a 4d or 5d metal HSE06's gap was about 2 eV wider than the measured one, and in 44 magnetic insulators of 3d metals it missed by 0.7 eV on average."}, "notes": ["Whether the gap is direct is judged in the zone of the magnetic cell, which is twice as large as the crystal's primitive cell and folds its bands.", "Spin–orbit coupling, which is left out, may change this gap.", "An atomic sphere holds only a third to three quarters of a 4d or 5d ion's spin.", "The remaining notes are on the crystal's structure and ground state.", "The gap in r²SCAN+U may be too narrow, but a U on Mo or W can also open a gap in a crystal that is really a metal.", "The magnetic orders were compared without spin–orbit coupling, which is strong on W, and can change which is lowest.", "r²SCAN+U can choose the wrong magnetic order, or give one to a crystal that really has none."], "caution": "Some of these results are doubtful; see the notes after them.", "structure": {"cell": {"a": 5.68, "b": 5.681, "c": 5.748, "alpha": 119.2, "beta": 119.33, "gamma": 89.87}, "sites": [["Sr", "2i", 0.246, 0.7433, 0.4983], ["Zr", "1a", 0, 0, 0], ["W", "1e", 0.5, 0.5, 0], ["O", "2i", 0.2035, 0.304, 0.9978], ["O", "2i", 0.2258, 0.2708, 0.4983], ["O", "2i", 0.3234, 0.8132, 0.0381]], "relaxed_in": "r²SCAN+U (U = 3 eV on W)", "starting_structure": "a calculated one from the Alexandria database"}, "values": {"band_gap_eV": 0.7, "gap_type": "indirect", "least_direct_gap_eV": 0.93, "band_gap_with_spin_orbit_eV": null, "sizes_of_the_largest_moments_within_atomic_spheres_μB": {"W": 0.84}}, "ground_state": {"method": "r²SCAN+U", "program": "dft", "energy_above_hull_meV_per_atom": 48, "band_gap_eV": 1.04, "band_gap_with_spin_orbit_eV": 1.02, "magnetic_order": "antiferromagnetic"}, "notes_on_the_results": {"notes": ["HSE06 can hold up moments and open a false gap in a compound of a 4d or 5d metal that is really a metal, as many ruthenates and molybdates are.", "HSE06 with spin–orbit coupling isn't set up here for magnets. The change that the coupling makes in r²SCAN+U would leave a gap of 0.68 eV, but what it does to this partly filled shell there needn't hold in HSE06.", "The remaining notes are on the crystal's structure and ground state.", "The lowest calculated mixture of competing phases rests on the fitted energy of W, with which that metal's compounds are usually off by 0.1 eV for each of its atoms, and seldom by over 0.3. Alloys and other metal-rich compounds of W are left out in r²SCAN+U, and one of them might lower the mixture."]}, "run_times": {"this_property": ["HSE06 single point with band energies, 2 runs (20 atoms, 24 k-points, bands at 5 k-points, spin-polarised): 41 to 49 s each on 16 vCPUs (AMD EPYC).", "PBEsol+U single point, 2 runs (20 atoms, 8 k-points, spin-polarised): 7 to 10 s each on 4 vCPUs (AMD EPYC).", "PBEsol+U search for the lowest filling of the orbitals (20 atoms, 8 k-points, spin-polarised, light settings): 40 s on 4 vCPUs (AMD EPYC).", "Together these used 28 vCPU-minutes."]}}